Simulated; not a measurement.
{"property": "formation energy and charge levels of a defect in a 2D semiconductor or insulator", "host": "monolayer PdSe₂ (pentagonal)", "formula": "PdSe2", "defect": "an adatom of Al", "symbol": "Al_ad", "series": ["Adatoms on monolayer PdSe₂, with what is put in changing", "Monolayers with Al as an adatom, with the host changing"], "method": "Plane-wave PAW DFT in our DFT code, on a free-standing monolayer that repeats only in its plane, with no symmetry and no vibrations. r²SCAN+rVV10 made 129 rough relaxations in a cell of 48 sites at one k-point, from different sites, remade bonds, random moves and net spins, and from the lowest neutral shapes among 120 relaxations in the learned potential PET-MAD and in another. r²SCAN+rVV10 relaxed the lowest few at each charge in the main cell of 72 sites at Γ, and HSE06, which has no dispersion here, relaxed the lowest few of those, and each charge's shape at the next. r²SCAN+rVV10 also tried HSE06's lowest. rev-vdW-DF2 relaxed only r²SCAN+rVV10's lowest, or failing that HSE06's. Each of these three functionals has its own lattice, which is held. Forces were brought under 0.025 eV/Å. The charges from −2 to +2 were tried. The screened hybrid is a single point on HSE06's structure. It is r²SCAN with a share of exact exchange that follows the sheet's calculated screening, from 7% at short range to 100% at long range. Spin–orbit coupling is only in the values that name it, which are single points with any moment along the normal. Each listed charge's lowest state in the main cell was tested by our DFT code's search for lower electronic states. A charged cell is corrected to a lone defect by our own form of the dielectric-slab correction (after Komsa and others, Phys. Rev. X 4, 031044), with r²SCAN+rVV10's static polarisabilities and the far atoms' potentials.", "lab_check_and_known_error": "This kind missed its lab check for levels, sites and ionisation energies, and passed it for the type of doping. The levels were measured by tunnelling in Mo and W dichalcogenides on substrates, while these sheets are free, and are themselves uncertain by 0.1 to 0.35 eV. With spin–orbit shifts added, HSE06's one-electron levels missed 21 measured depths by 0.30 eV on average (14% of the gap, against a mark of 10%), mostly by being shallower, and ordered 87% of clearly different pairs rightly. Its charge transition levels missed 12 by 0.29 eV (15%), the screened hybrid's by 0.27 (14%), and both ordered only 55% rightly. HSE06 had the measured type of doping in 24 of 26 cases, and the site, shape or spin in 10 of 14, some of them measured on thicker crystals, and two hosts' ionisation energies missed by 3% on average. Before doubtful measurements were set aside those were 25 of 29, 10 of 15 and, for three hosts, 6%. No formation energy was checked against a measurement. In r²SCAN+rVV10, and mostly in Mo and W dichalcogenides, a cell about twice as large moved formation energies and levels by 0.02 eV on average (under 1% of the mean energy or gap), though a shallow carrier's can move by 0.2. In that functional VASP repeated 49 formation energies to 0.02 eV on average (0.7% of their mean size), and 99 levels to under 0.01 eV (0.3% of the gap). In 59 cases from across this kind, a search with three times the starts found an HSE06 state that was over 0.1 eV lower (4% of a typical gap) at 10 of 195 charges, by up to 0.85 eV, though at none in a Mo or W dichalcogenide.", "definitions": "A defect counts as named while its guests stay near their sites and no other atom leaves its own by most of a bond. Other defects of the same atoms, such as swaps, weren't searched in full. Charge transition levels are thermodynamic, between the lowest shapes and spins found at each charge, and include the weakly screened energy of charging a sheet in vacuum. Of the band gaps, only the screened hybrid's and G₀W₀'s have that energy too, so a level just beyond another method's edge (a negative depth) can be inside a free sheet's gap. The screened hybrid's depths can be a few tenths of an eV too large, as its gap is mostly wider than G₀W₀'s and lacks spin–orbit coupling. A substrate or a dielectric would narrow the gap, and make donors and acceptors shallower. A carrier spreads over the cell if its mean weight on the outer half of the atoms is over 60% of that on all. A charge that is only such a carrier isn't counted, and a method that doesn't hold a charge has no value for its levels. A defect that is positive at mid-gap acts as a donor, and one that is negative as an acceptor, while a neutral one may still be a deep trap. There two charges are given where a level lies within 0.1 eV, and a neutral defect's spread carrier counts as given up. The screening length is 2π times the in-plane polarisability. One-electron levels are Kohn–Sham eigenvalues above that method's valence band, aligned by the far atoms with no charge correction. They're among the ten bands on either side of the last filled one, less those that spread over the cell. Without spin or spin–orbit coupling each holds two electrons. HSE06's solid reservoirs have r²SCAN+rVV10's cells, which are scaled to its own minimum unless they hold layers, chains or molecules. In a limit that is rich in one of the host's elements, the monolayer sets the other's, and no further compound is considered. A method in which the monolayer is unstable against its elements has no such limits. Heights count from the bent sheet, and nearest atoms are in Å from the defect's middle, with z along the normal. Moments are Hirshfeld's. A small v is a vacancy.", "notes": ["HSE06 suits metals poorly, so its formation energies that rest on metallic Pd are less sure, though the levels don't rest on that. In HSE06, r²SCAN+rVV10 and rev-vdW-DF2 that metal has a cohesion of about 3.0, 4.4 and 4.0 eV an atom.", "Al_ad(+1) bends or strains the whole cell, so its energy depends on the cell's size.", "In r²SCAN+rVV10 the level to the charge +2 lies well inside the valence band, and isn't listed.", "In r²SCAN+rVV10 the level to the charge -2 lies well inside the conduction band, and isn't listed."], "host_values": {"lattice_constants_Å": {"HSE06": [5.681, 5.846], "r²SCAN+rVV10": [5.642, 5.846], "rev-vdW-DF2": [5.678, 5.882]}, "bonds_in_HSE06_Å": {"Se–Se": [2.37], "Pd–Se": [2.43, 2.44]}, "band_gap_eV": {"HSE06": 2.21, "screened hybrid": 2.8, "r²SCAN+rVV10": 1.61, "rev-vdW-DF2": 1.39, "r²SCAN+rVV10 with spin–orbit coupling": 1.6, "G₀W₀ from r²SCAN, on HSE06's structure": 2.54}, "valence_band_from_the_vacuum_eV": {"HSE06": -5.97, "screened hybrid": -6.3, "r²SCAN+rVV10": -5.61, "rev-vdW-DF2": -5.6, "r²SCAN+rVV10 with spin–orbit coupling": -5.61}, "static_screening_length_in_r²SCAN+rVV10_Å": 28.5, "formation_energy_eV_per_formula_unit": {"HSE06": -1.3, "r²SCAN+rVV10": -0.51, "rev-vdW-DF2": -0.38}}, "states": [{"charge": 1, "method": "HSE06", "net_spin_μB": 0, "structure": "One Al lies 0.10 Å from the sheet's middle plane, with 3 Se at 2.24, 2.26 and 2.59 Å and 2 Pd at 2.51 and 2.62 Å. Of the host's atoms, these have drawn apart: Se–Se from 2.37 to 4.28 Å. The sheet bends by 0.6 Å across the cell.", "Bader_charges_e": ["Al +2.17"], "charge_correction_eV": 0.67, "nearest_atoms": ["Al 0.00 0.00 0.08", "Se 1.40 -0.48 1.77", "Se -0.31 1.37 -1.69", "Pd -2.39 0.52 -0.49", "Se -1.61 -1.85 -0.76", "Pd 0.59 -2.52 0.43", "Pd 3.27 0.42 0.34", "Pd 0.41 3.41 -0.44", "Se 2.52 2.72 0.66"]}, {"charge": 0, "method": "HSE06", "net_spin_μB": 1, "structure": "One Se lies 1.00 Å outwards and 0.45 Å sideways from a site of Se, with 1 Al at 2.27 Å and 2 Pd at 2.47 and 2.54 Å. From it, that site's other neighbours are 1 Se at 4.23 Å. One Al lies 0.21 Å inwards and 1.32 Å sideways from a site of Se, with 3 Se at 2.27 (×2) and 2.37 Å and 2 Pd at 2.62 Å. Of the host's atoms, these have drawn apart: Se–Se from 2.37 to 2.95 Å. The sheet bends by 0.6 Å across the cell.", "largest_moments_μB": ["Se 0.58", "Se 0.18"], "Bader_charges_e": ["Se -0.77", "Al +2.18"], "nearest_atoms": ["Se -0.27 0.84 -1.99", "Al 0.27 -0.84 -0.56", "Pd -2.25 -0.16 -0.75", "Se 1.35 -1.04 1.44", "Se -1.35 -2.49 -1.10", "Pd 0.45 2.78 -0.65", "Pd 0.62 -3.24 0.39", "Pd 3.32 -0.29 0.12", "Se -1.75 3.57 -1.32", "Se 2.55 2.00 0.41", "Se -2.87 2.03 0.08"], "next_states_found": [{"higher_by_eV": {"HSE06": 0.06}, "net_spin_μB": 1, "structure": "One Se lies 1.15 Å outwards and 0.32 Å sideways from a site of Se, with 1 Al at 2.25 Å and 2 Pd at 2.50 and 2.86 Å. From it, that site's other neighbours are 1 Se at 4.24 Å. One Al lies 0.58 Å inwards and 0.94 Å sideways from a site of Se, with 3 Se at 2.25, 2.28 and 2.59 Å and 2 Pd at 2.46 and 2.66 Å. The sheet bends by 0.6 Å across the cell."}, {"higher_by_eV": {"HSE06": 0.08}, "net_spin_μB": 1, "structure": "One Se lies 1.09 Å outwards and 0.29 Å sideways from a site of Se, with 1 Al at 2.27 Å and 2 Pd at 2.49 and 2.84 Å. From it, that site's other neighbours are 1 Se at 4.24 Å. One Al lies 0.68 Å inwards and 0.97 Å sideways from a site of Se, with 3 Se at 2.27 (×2) and 2.61 Å and 2 Pd at 2.38 and 2.82 Å. The sheet bends by 0.5 Å across the cell."}]}, {"charge": -1, "method": "HSE06", "net_spin_μB": 0, "structure": "One Se lies 1.63 Å outwards and 0.92 Å sideways from a site of Se, with 1 Al at 2.27 Å and 1 Pd at 2.48 Å. From it, that site's other neighbours are 1 Se at 4.07 Å and 1 Pd at 4.17 Å. One Al lies 0.20 Å inwards and 0.30 Å sideways from a site of Se, with 2 Se at 2.27 and 2.38 Å and 2 Pd at 2.35 and 2.77 Å. The sheet bends by 0.4 Å across the cell.", "Bader_charges_e": ["Se -0.98", "Al +2.07"], "charge_correction_eV": 0.72, "nearest_atoms": ["Se 0.35 0.50 -2.60", "Al -0.35 -0.50 -0.69", "Pd -2.54 -0.98 0.02", "Se 1.16 -1.59 0.80", "Pd 0.48 2.14 -0.75", "Se -1.78 -3.15 -0.65", "Se 2.55 1.33 0.28", "Se -2.89 1.38 0.42", "Se -1.84 2.77 -1.24", "Pd 0.45 -3.84 0.11", "Pd 3.28 -0.92 -0.23"], "next_states_found": [{"higher_by_eV": {"HSE06": 0.47}, "net_spin_μB": 0, "structure": "One Se lies 1.07 Å outwards and 0.53 Å sideways from a site of Se, with 1 Al at 2.28 Å and 2 Pd at 2.45 and 2.54 Å. From it, that site's other neighbours are 1 Se at 4.18 Å. One Al lies 1.36 Å sideways from a site of Se, with 3 Se at 2.28 and 2.30 (×2) Å and 3 Pd at 2.67 (×2) and 3.09 Å. Of the host's atoms, these have drawn apart: Se–Se from 2.37 to 3.54 Å. The sheet bends by 0.7 Å across the cell."}]}], "lowest_neutral_shapes_of_the_search": [{"method": "r²SCAN+rVV10, roughly, in the small cell", "above_the_lowest_eV": 0.0, "net_spin_μB": 1, "structure": "One Al lies 0.36 Å from the sheet's middle plane, in a hollow, with 3 Se at 2.28 (×2) and 2.39 Å and 2 Pd at 2.58 Å. Of the host's atoms, these have drawn apart: Se–Se from 2.39 to 2.94 Å and Se–Se from 2.39 to 4.25 Å. The sheet bends by 0.6 Å across the cell."}, {"method": "r²SCAN+rVV10, roughly, in the small cell", "above_the_lowest_eV": 1.37, "net_spin_μB": 1, "structure": "One Al lies 0.83 Å beyond the sheet's outer plane of atoms, in a hollow, with 2 Se at 2.55 and 2.62 Å and 2 Pd at 2.63 and 2.66 Å. Of the host's atoms, these have drawn apart: Se–Se from 2.39 to 3.03 Å. The sheet bends by 0.2 Å across the cell."}, {"method": "r²SCAN+rVV10, roughly, in the small cell", "above_the_lowest_eV": 1.58, "net_spin_μB": 1, "structure": "One Al lies 1.26 Å beyond the sheet's outer plane of atoms, bridging two atoms, with 1 Pd at 2.49 Å and 1 Se at 2.51 Å. Of the host's atoms, these have drawn apart: Se–Se from 2.39 to 2.94 Å. The sheet bends by 0.3 Å across the cell."}, {"method": "r²SCAN+rVV10, roughly, in the small cell", "above_the_lowest_eV": 1.64, "net_spin_μB": 1, "structure": "One Al lies 1.52 Å beyond the sheet's outer plane of atoms, in a hollow, with 2 Se at 2.58 and 2.80 Å and 1 Pd at 2.59 Å. Of the host's atoms, these have drawn apart: Se–Se from 2.39 to 2.85 Å. The sheet bends by 0.2 Å across the cell."}], "run_times": ["r²SCAN+rVV10 single point in our DFT code (48 atoms): 26 s on 4 vCPUs (AMD EPYC).", "r²SCAN+rVV10 rough relaxations of the search, up to eight in turn, in our DFT code, 27 runs (49 atoms): 63 to 3,326 s each on 4 vCPUs (AMD EPYC, Intel Xeon).", "relaxations with a learned potential, and not DFT (49 atoms): 3 s on one shared H100.", "relaxations with the learned potential PET-MAD, and not DFT (49 atoms): 85 s on 16 vCPUs (Intel Xeon).", "r²SCAN+rVV10 single point in our DFT code, 5 runs (72 to 73 atoms): 29 to 101 s each on 16 vCPUs (AMD EPYC, Intel Xeon).", "r²SCAN+rVV10 relaxation in our DFT code, 11 runs (73 atoms): 67 to 543 s each on 16 vCPUs (AMD EPYC, Intel Xeon).", "HSE06 single point in our DFT code (72 atoms): 16 s on one H200.", "HSE06 relaxation in our DFT code, 7 runs (73 atoms): 10 to 24 s each on one H200.", "HSE06 search for a lower electronic state in our DFT code, 3 runs (73 atoms): 23 to 33 s each on one H200.", "r²SCAN+rVV10 search for a lower electronic state in our DFT code, 3 runs (73 atoms): 140 to 307 s each on 16 vCPUs (AMD EPYC, Intel Xeon).", "screened hybrid single point in our DFT code (72 atoms): 26 s on one H200.", "screened hybrid single point with a search for a lower electronic state in our DFT code, 3 runs (73 atoms): 33 to 60 s each on one H200.", "rev-vdW-DF2 single point in our DFT code (72 atoms): 23 s on 16 vCPUs (AMD EPYC).", "rev-vdW-DF2 relaxation with a search for a lower electronic state in our DFT code, 3 runs (73 atoms): 63 to 133 s each on 16 vCPUs (AMD EPYC, Intel Xeon).", "r²SCAN+rVV10 spin–orbit single point in our DFT code (72 atoms): 11 s on one H200.", "r²SCAN+rVV10 spin–orbit single point with a search for a lower electronic state in our DFT code, 3 runs (73 atoms): 16 to 22 s each on one H200.", "HSE06 search for a lower electronic state in our DFT code (73 atoms): 342 s on 32 vCPUs (AMD EPYC)."]}